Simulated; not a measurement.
{"fragment": "Al(CH3)2Cl", "formula": "AlC2H6Cl", "covered_by": "Al*, 13 in the cell, or 14.3 a nm²", "face": "CoAl(110)", "about": "Part of a network of reactions for the thermal atomic layer deposition of CoAl on itself. The slab was cut from the crystal at rev-vdW-DF2's lattice (a = 2.839 Å), and is 6.2 Å thick, with its lowest 50% of atoms held and Al and Co outermost. It's the face that NiAl and RhAl have lowest in rev-vdW-DF2, and its surface energy is 5% above that of CoAl's own lowest, (210), at the middle of the film's range of chemical potentials. In rev-vdW-DF2's tests of this slab with Cl, CO and an adatom, a finer k-mesh than the energies' moved an energy of adsorption by up to 0.02 eV (0.8%), a wider cell (where the site was the same) by 0.006 eV (0.3%), and more held layers by 0.04 eV (1.9%), where the percentages are of those energies' mean size. The clean slab has no moment in rev-vdW-DF2, but r²SCAN+rVV10 has a magnetic state that is 41 meV an atom lower, which isn't used.", "method": "Plane-wave PAW DFT in our DFT code. rev-vdW-DF2 made the structures and vibrations, from starts that learned potentials proposed, and r²SCAN+rVV10, optB88-vdW and RPBE are single points on those structures. optB88-vdW is close kin to rev-vdW-DF2, so their agreement shows little. RPBE has no dispersion, so it binds large fragments too weakly, to the slab and to each other. A star marks what is adsorbed. Energies are electronic, with no zero-point energy unless they say so. PET-MAD ran with D3 dispersion. The slab is Al32Co32, with its lowest 32 atoms held, in a cell of 0.91 nm² by 25 Å, with a dipole correction. Its k-mesh is 2×2 shifted for structures and 3×3 shifted for energies, which are extrapolated from a Gaussian smearing of 0.2 eV. Each energy had a search for lower electronic states. rev-vdW-DF2's also tested for a magnet, and the other methods have spin only where it found one. In a bond or a structure the slab's atoms are marked (s) and the layer's (l), and z is from the slab's highest atom under the layer alone. Atoms count as bonded within 1.22 times the sum of their covalent radii plus 0.1 Å, and hollows of different stacking aren't told apart. Wavenumbers are with the slab held still, so by the reduced mass the stretch of a bond to one of its atoms is too low, by up to about half where that atom is much the lighter. The layer is held still too, so the stretch of a heavy atom's bond to one of its light atoms can be several times too low. The layer serves as the surface. Its atoms stay near their places in the lowest arrangement found in which all touch the slab, and none of the slab's moves by over about 1.8 Å. Each energy is taken against that layer alone. Whatever the equation names is added to the whole layer. Whether such a layer would form, or last at a process's temperature, isn't tested here.", "the_layer_alone_in_rev-vdW-DF2": {"copies_by_their_bonds": {"Al to 2 Al and 2 Co": 8, "Al to 2 Al": 3, "no bond to the slab": 2}, "contacts_of_bonding_length_between_copies": {"Al–Al": 30}}, "known_errors": ["Against 9 binding energies of H, O and small molecules on Ru, Rh and Ir, derived from measurements, the mean absolute error was 0.33 eV (29% of the mean size) in rev-vdW-DF2, 0.49 (43%) in r²SCAN+rVV10, 0.33 (29%) in optB88-vdW and 0.29 (25%) in RPBE. In rev-vdW-DF2, all of them were too strong. RPBE's error is mostly that of NH₃ and two alkanes, which it binds too weakly or not at all. In rev-vdW-DF2, 7 differences between them of over 0.2 eV (0.61 on average) were 25% off, and 100% had the right sign. So rev-vdW-DF2 missed our pass mark (0.2 eV and 25%, with differences under 50% off and 85% right in sign). Trends between faces are barely tested. No measured case had a halogen, a precursor or a large ligand, or was on Mo or a compound.", "In all 26 whole reactions that were checked against tabulated enthalpies (of metal halides, carbonyls and RuO₄), all four methods put the way from the gaseous precursor to the film too far uphill, by a mean 1.6 to 1.9 eV a molecule (47% to 57% of the mean size). Their spread doesn't show this error, and how it's shared among the steps is unknown.", "That check is of clean faces. Among spectators only two values were checked, water's binding among O on Ru and CO's barrier to burning among O on Rh (with 0.44 of a layer, against the measured 0.5), and the mean absolute error was 0.18 eV (20% of the mean size) in rev-vdW-DF2, 0.33 (37%) in r²SCAN+rVV10, 0.18 (21%) in optB88-vdW and 0.27 (30%) in RPBE. These are too few for a pass.", "A lower arrangement may exist. A fragment that is no step's reactant has seldom had such a start.", "Of 161 random states and tops on covered faces, a search twice as long from another seed found one lower by over 0.1 eV for 29 (18%), by 1.12 eV at most, and only a higher one for 25. It found one for 1 of the 2 that had none.", "In 14 random cases with no spin in the narrower cells, VASP's r²SCAN+rVV10 gave the saddles' heights over their two ends within 0.008 eV of this program's on average (1.0% of their mean size), and 0.04 eV at worst."], "search": "The learned potential PET-MAD relaxed 112 starts, and then 64 changes to the lowest. The starts brought the free molecule down onto the layer, and as that could bond its centre to the surface, 48 more were docked. Another learned potential relaxed the lowest again, with more starts. DFT relaxed 5 of the proposed structures.", "reaction": "Al(CH3)2Cl(g) → Al(CH3)2Cl*", "its_energy_eV": {"covered": {"rev-vdW-DF2": -1.64, "r²SCAN+rVV10": -1.78, "optB88-vdW": -1.68, "RPBE": -0.95, "range": "0.83 eV, 55% of their mean size (0.14 eV without RPBE)", "signs": "agree"}}, "in_rev-vdW-DF2": {"bonded": "Al to 3 Al; C to 1 Al; Cl to 1 Al", "bonds_to_the_slab_Å": {"Al1–Al(l)": [2.65, 2.67, 3.11], "C6–Al(l)": [2.15], "Cl10–Al(l)": [2.39]}, "own_bonds_Å": {"Al1–C2": 1.96, "Al1–C6": 2.2, "Al1–Cl10": 2.35}, "bader_charge_e": -0.98, "bader_charges_e": {"Al1": 1.44, "C2": -0.71, "C6": -0.92, "Cl10": -0.88}, "work_function_eV": {"the_layer_alone": 4.09, "with_it": 3.96}, "structure_Å": "Al1 0.00 0.00 4.61; C2 -1.00 -1.21 5.79; H3 -0.81 -0.99 6.85; H4 -0.71 -2.26 5.60; H5 -2.08 -1.13 5.60; C6 -0.56 1.96 5.44; H7 -1.58 1.82 5.82; H8 -0.37 3.05 5.41; H9 0.15 1.64 6.22; Cl10 2.22 -0.03 5.38; Al(l) -0.59 2.26 3.31; Al(l) 2.68 -0.09 3.03; Al(l) 0.15 -0.07 1.97"}, "notes": ["So that value says nothing of the layer's effect, and isn't given."], "doubts": ["Some of these results are doubtful; see the notes after them."], "notes_on_the_results": {"doubts": ["On PET-MAD 16 of 112 starts of Al(CH3)2Cl* broke up, so it may split as it lands. Its state is only the lowest that stayed whole."]}, "run_times": ["a search for a fragment's layers with the learned potential PET-MAD (84 atoms): 1,540 s on 16 vCPUs (AMD EPYC).", "anneals by molecular dynamics, and relaxations with a learned potential, and not DFT (77 atoms): 107 s on one shared H100.", "relaxations with a learned potential, and not DFT, 2 runs (77 to 87 atoms): 1 to 16 s each on one shared H100.", "rev-vdW-DF2 relaxation of a slab in our DFT code, 10 runs (77 to 87 atoms): 40 to 257 s each on 16 vCPUs (AMD EPYC, Intel Xeon).", "rev-vdW-DF2 single point on a slab in our DFT code, with a search for lower electronic states, 5 runs (77 to 87 atoms): 25 to 1,588 s each on 16 vCPUs (AMD EPYC, Intel Xeon).", "a search for a fragment's poses with the learned potential PET-MAD (87 atoms): 911 s on 16 vCPUs (AMD EPYC).", "r²SCAN+rVV10 single point on a slab in our DFT code, with a search for lower electronic states, 2 runs (77 to 87 atoms): 115 to 158 s each on 16 vCPUs (AMD EPYC, Intel Xeon).", "optB88-vdW single point on a slab in our DFT code, with a search for lower electronic states, 2 runs (77 to 87 atoms): 29 to 104 s each on 16 vCPUs (AMD EPYC, Intel Xeon).", "RPBE single point on a slab in our DFT code, with a search for lower electronic states, 2 runs (77 to 87 atoms): 29 to 79 s each on 16 vCPUs (AMD EPYC, Intel Xeon).", "rev-vdW-DF2 force constants of an adsorbate by finite differences in our DFT code, 2 runs (87 atoms): 339 to 802 s each on 16 vCPUs (AMD EPYC, Intel Xeon)."]}